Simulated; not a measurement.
{"formula": "Mn2Ga5", "space_group": "P4/mbm", "property": "shifts of the vibrations at Γ with pressure", "method": {"name": "harmonic modes at Γ, from force constants by displacements in r²SCAN, in cells with 2% less and more volume, with the shape and atoms relaxed, in the same magnetic order", "program": "The DFT code, with our own scripts for the modes and their slopes", "known_error": "In our only test on a metal, Sb, the slope was nearly twice the measured one, while in 14 insulators without moments, half of 62 measured slopes, all under 10 cm⁻¹ per GPa, were met within 0.4."}, "notes": ["A Grüneisen parameter is −d ln ν/d ln V, and a slope is that times the frequency over the bulk modulus, both at zero pressure and 0 K.", "In our tests, two codes' Grüneisen parameters differed by up to 0.15 for lines above 170 cm⁻¹, and mostly by up to 0.4 for those from 90 to 150, and none under 90 was compared. For a line near 90 cm⁻¹ that pressure softens fast, they were −5.9 and −4.4.", "The k-points can move a metal's low modes far: in our tests a denser mesh raised one by half in one metal, and made a large imaginary one real in another.", "The remaining notes are on the crystal's structure and ground state.", "r²SCAN can give a metal moments that are too large, or that the real one lacks, and can choose the wrong order."], "caution": "Some of these results are doubtful; see the notes after them.", "structure": {"cell": {"a": 8.782, "c": 2.696}, "sites": [["Mn", "4g", 0.1793, 0.6793, 0], ["Ga", "2c", 0, 0.5, 0.5], ["Ga", "8j", 0.0639, 0.2064, 0.5]], "relaxed_in": "r²SCAN", "starting_structure": "a measured one from the Crystallography Open Database"}, "values": {"highest_mode_slope_cm-1_per_GPa": 6.0, "highest_mode_gruneisen_parameter": 1.89, "least_gruneisen_parameter_of_modes_from_50_cm-1": 0.5, "modes": [{"frequency_cm-1": 71, "symmetry": "Eg", "allowed_in": "Raman", "gruneisen_parameter": 1.0, "slope_cm-1_per_GPa": 0.9, "kinetic_energy_and_motion": "Ga 89%"}, {"frequency_cm-1": 77, "symmetry": "B1u", "allowed_in": "neither Raman nor infrared", "gruneisen_parameter": 0.5, "slope_cm-1_per_GPa": 0.5, "kinetic_energy_and_motion": "Ga 79%, Mn 21%"}, {"frequency_cm-1": 79, "symmetry": "B1g", "allowed_in": "Raman", "gruneisen_parameter": 2.3, "slope_cm-1_per_GPa": 2.3, "kinetic_energy_and_motion": "Ga 68%, Mn 32%"}, {"frequency_cm-1": 82, "symmetry": "A1u", "allowed_in": "neither Raman nor infrared", "gruneisen_parameter": 1.5, "slope_cm-1_per_GPa": 1.5, "kinetic_energy_and_motion": "Ga 100%"}, {"frequency_cm-1": 86, "symmetry": "Eg", "allowed_in": "Raman", "gruneisen_parameter": 1.1, "slope_cm-1_per_GPa": 1.1, "kinetic_energy_and_motion": "Ga 99%"}, {"frequency_cm-1": 87, "symmetry": "B1u", "allowed_in": "neither Raman nor infrared", "gruneisen_parameter": 1.1, "slope_cm-1_per_GPa": 1.2, "kinetic_energy_and_motion": "Ga 100%"}, {"frequency_cm-1": 91, "symmetry": "B2u", "allowed_in": "neither Raman nor infrared", "gruneisen_parameter": 0.9, "slope_cm-1_per_GPa": 1.0, "kinetic_energy_and_motion": "Ga 100%"}, {"frequency_cm-1": 92, "symmetry": "A2u", "allowed_in": "infrared", "gruneisen_parameter": 1.0, "slope_cm-1_per_GPa": 1.1, "kinetic_energy_and_motion": "Ga 99%"}, {"frequency_cm-1": 93, "symmetry": "Eu", "allowed_in": "infrared", "gruneisen_parameter": 2.0, "slope_cm-1_per_GPa": 2.2, "kinetic_energy_and_motion": "Ga 94%"}, {"frequency_cm-1": 108, "symmetry": "B1g", "allowed_in": "Raman", "gruneisen_parameter": 2.5, "slope_cm-1_per_GPa": 3.3, "kinetic_energy_and_motion": "Ga 63%, Mn 37%"}, {"frequency_cm-1": 111, "symmetry": "A1g", "allowed_in": "Raman", "gruneisen_parameter": 1.8, "slope_cm-1_per_GPa": 2.4, "kinetic_energy_and_motion": "Ga 75%, Mn 25%"}, {"frequency_cm-1": 121, "symmetry": "B2g", "allowed_in": "Raman", "gruneisen_parameter": 1.8, "slope_cm-1_per_GPa": 2.6, "kinetic_energy_and_motion": "Ga 96%"}, {"frequency_cm-1": 133, "symmetry": "Eu", "allowed_in": "infrared", "gruneisen_parameter": 2.4, "slope_cm-1_per_GPa": 3.8, "kinetic_energy_and_motion": "Ga 58%, Mn 42%"}, {"frequency_cm-1": 133, "symmetry": "A2g", "allowed_in": "neither Raman nor infrared", "gruneisen_parameter": 2.1, "slope_cm-1_per_GPa": 3.5, "kinetic_energy_and_motion": "Ga 99%"}, {"frequency_cm-1": 146, "symmetry": "Eu", "allowed_in": "infrared", "gruneisen_parameter": 2.3, "slope_cm-1_per_GPa": 4.2, "kinetic_energy_and_motion": "Ga 83%, Mn 17%"}, {"frequency_cm-1": 148, "symmetry": "Eg", "allowed_in": "Raman", "gruneisen_parameter": 1.8, "slope_cm-1_per_GPa": 3.2, "kinetic_energy_and_motion": "Mn 88%"}, {"frequency_cm-1": 149, "symmetry": "B1u", "allowed_in": "neither Raman nor infrared", "gruneisen_parameter": 1.4, "slope_cm-1_per_GPa": 2.5, "kinetic_energy_and_motion": "Mn 79%, Ga 21%"}, {"frequency_cm-1": 166, "symmetry": "A2g", "allowed_in": "neither Raman nor infrared", "gruneisen_parameter": 2.0, "slope_cm-1_per_GPa": 4.1, "kinetic_energy_and_motion": "Ga 100%"}, {"frequency_cm-1": 167, "symmetry": "A2u", "allowed_in": "infrared", "gruneisen_parameter": 1.6, "slope_cm-1_per_GPa": 3.3, "kinetic_energy_and_motion": "Mn 75%, Ga 25%"}, {"frequency_cm-1": 172, "symmetry": "A1g", "allowed_in": "Raman", "gruneisen_parameter": 2.55, "slope_cm-1_per_GPa": 5.3, "kinetic_energy_and_motion": "Ga 100%"}, {"frequency_cm-1": 177, "symmetry": "A2g", "allowed_in": "neither Raman nor infrared", "gruneisen_parameter": 2.99, "slope_cm-1_per_GPa": 6.5, "kinetic_energy_and_motion": "Mn 98%"}, {"frequency_cm-1": 181, "symmetry": "Eu", "allowed_in": "infrared", "gruneisen_parameter": 2.4, "slope_cm-1_per_GPa": 5.3, "kinetic_energy_and_motion": "Ga 87%"}, {"frequency_cm-1": 182, "symmetry": "B2g", "allowed_in": "Raman", "gruneisen_parameter": 2.15, "slope_cm-1_per_GPa": 4.8, "kinetic_energy_and_motion": "Ga 68%, Mn 32%"}, {"frequency_cm-1": 203, "symmetry": "Eu", "allowed_in": "infrared", "gruneisen_parameter": 2.08, "slope_cm-1_per_GPa": 5.2, "kinetic_energy_and_motion": "Ga 61%, Mn 39%"}, {"frequency_cm-1": 217, "symmetry": "A1g", "allowed_in": "Raman", "gruneisen_parameter": 2.35, "slope_cm-1_per_GPa": 6.2, "kinetic_energy_and_motion": "Mn 75%, Ga 25%"}, {"frequency_cm-1": 221, "symmetry": "Eu", "allowed_in": "infrared", "gruneisen_parameter": 1.68, "slope_cm-1_per_GPa": 4.5, "kinetic_energy_and_motion": "Ga 89%"}, {"frequency_cm-1": 231, "symmetry": "B1g", "allowed_in": "Raman", "gruneisen_parameter": 1.83, "slope_cm-1_per_GPa": 5.2, "kinetic_energy_and_motion": "Ga 69%, Mn 31%"}, {"frequency_cm-1": 233, "symmetry": "B2g", "allowed_in": "Raman", "gruneisen_parameter": 2.36, "slope_cm-1_per_GPa": 6.7, "kinetic_energy_and_motion": "Mn 64%, Ga 36%"}, {"frequency_cm-1": 260, "symmetry": "Eu", "allowed_in": "infrared", "gruneisen_parameter": 1.89, "slope_cm-1_per_GPa": 6.0, "kinetic_energy_and_motion": "Ga 53%, Mn 47%"}], "bulk_modulus_GPa": 82, "percent_change_of_axes_for_1_percent_of_volume": {"a": 0.34, "c": 0.33}}, "ground_state": {"method": "r²SCAN", "program": "dft", "energy_above_hull_meV_per_atom": 18, "magnetic_order": "ferromagnetic", "kind_of_order_is_decided_in_this_method": false}, "notes_on_the_results": {"notes": ["If it's really a metal, free electrons largely hide the infrared lines.", "A separate calculation of its harmonic spectrum, by frozen waves, found no imaginary mode at its own wavevectors.", "The remaining notes are on the crystal's structure and ground state.", "The magnetic order is undecided, since the lowest states are too close to rank with confidence."]}, "run_times": {"this_property": ["r²SCAN relaxation in a fixed cell, 5 runs (14 atoms, 450 k-points, spin-polarised): from 30 s to 45 s (both of those: 3 steps) on 16 vCPUs (AMD EPYC), summing to 3.1 min.", "r²SCAN finite-difference Γ-point phonons with their ground state, 3 runs (14 atoms, 450 k-points, spin-polarised): 10 to 11 min each on 16 vCPUs (AMD EPYC), summing to 31 min.", "Together these used 9.1 vCPU-hours."]}}